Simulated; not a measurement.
{"formula": "PbTe", "space_group": "Fm-3m", "property": "surface energy and band edges", "of": {"face": "(1 0 0)", "termination": "PbTe, with PbTe at 3.25 Å beneath it as cut"}, "method": {"name": "r²SCAN+rVV10 on a slab, with HSE06 for the band edges that are marked so", "program": "dft", "known_error": "In our tests on ten faces, ionisation energies were on average 0.4 eV off in HSE06 and 0.8 in r²SCAN, and up to 1.1 and 1.7 too low (MgO), and seven faces' affinities 0.3 and 0.4 eV off on average, and up to 0.9 and 1.2; the surface energy is untested."}, "notes": ["The cut breaks 9.5 Pb–Te (3.25 Å) bonds per nm², for the two new faces together.", "The slab is bare and stoichiometric. A learned potential (PET-OMat) chose its cut and starting positions, from which r²SCAN+rVV10 relaxed it, with its middle held. A reconstruction may have been missed.", "The remaining notes are on the crystal's structure and ground state.", "The ground state's two gaps alone don't show whether spin–orbit coupling has inverted the bands.", "Without spin–orbit coupling, the gap in r²SCAN+rVV10 of a compound of Pb, Bi or Po can be far wider than the real one, as it is in PbTe and Bi₂Te₃.", "With spin–orbit coupling a gap in r²SCAN+rVV10 is usually too narrow, unless the bands are inverted, so it needn't be nearer the real one than the gap without."], "caution": "Some of these results are doubtful; see the notes after them.", "values": {"surface_energy_J_per_m2": 0.35, "ionisation_energy_eV": 4.83, "electron_affinity_eV": 3.81, "ionisation_energy_hse06_eV": 4.9, "electron_affinity_hse06_eV": 3.75, "gap_at_face_eV": 1.02, "tensile_surface_stress_averaged_over_directions_N_per_m": 0.1, "outer_atoms_move_out_from_slab_middle_A": {"Pb": -0.21, "Te": -0.01}}, "measured": ["The measured electron affinity is 4.6 ± 0.3 eV, by photoemission (Spicer and Lapeyre, Physical Review, 1965).", "A measured value depends on the face, and on how clean and flat the surface was.", "Measured on TePb (Fm-3m): electron affinity 4.6 eV (photoemission).", "Measured on PbTe (cubic, Fm-3m): electron affinity 4.6 eV (298 K).", "Measured on PbTe (Fm-3m): ionisation energy 5 eV (photoemission threshold).", "Measured on PbTe (Fm-3m): ionisation energy 4.9 eV (photoemission threshold)."], "structure": {"cell": {"a": 6.492}, "sites": [["Pb", "4a", 0, 0, 0], ["Te", "4b", 0.5, 0.5, 0.5]], "relaxed_in": "r²SCAN+rVV10", "starting_structure": "a measured one from the Crystallography Open Database", "slab": {"atoms": 14, "thickness_A": 22.7, "surface_cell": {"a": 4.59, "b": 4.59, "gamma": 90.0}}}, "ground_state": {"method": "r²SCAN+rVV10", "program": "dft", "energy_above_hull_meV_per_atom": 0, "magnetic_order": "none"}, "notes_on_the_results": {"notes": ["The values leave out spin–orbit coupling, which takes the crystal's gap from 1.02 to 0.09 eV, and can move both band edges. If it inverts the bands, the real face may have states that cross the gap."]}, "run_times": {"this_property": ["The learned potential PET-OMat, screening and relaxations of candidate slabs, 3 runs (at most 128 atoms): from 19 s (1 face) to 57 s (8 faces) on 16 vCPUs, summing to 1.7 min.", "r²SCAN+rVV10 relaxation in a fixed cell, 2 runs (16 k-points, cell with vacuum): 33 s (10 atoms, 4 steps) and 47 s (14 atoms, 3 steps) on 4 vCPUs (AMD EPYC).", "r²SCAN+rVV10 relaxation in a fixed cell, 8 runs (cell with vacuum): from 39 s (16 atoms, 12 k-points, 4 steps) to 12 min (60 atoms, 6 k-points, 4 steps) on 16 vCPUs (AMD EPYC), summing to 23 min.", "r²SCAN+rVV10 single point, 12 runs: from 3 s (2 atoms, 200 k-points) to 42 s (22 atoms, 4 k-points, cell with vacuum) on 4 vCPUs (AMD EPYC), summing to 3.5 min.", "r²SCAN+rVV10 single point, 7 runs (cell with vacuum): from 31 s (44 atoms, 2 k-points) to 4.0 min (60 atoms, 8 k-points) on 16 vCPUs, summing to 9.7 min.", "r²SCAN+rVV10 single point with band energies, 5 runs (cell with vacuum): from 10 s (14 atoms, 25 k-points, bands at 17 k-points) to 5.8 min (60 atoms, 8 k-points, bands at 14 k-points) on 16 vCPUs, summing to 11 min.", "r²SCAN+rVV10 single point with band energies, 2 runs (2 atoms, bands at 1 k-point): 2 s (6×6×6 k-mesh) and 2 s (5×5×5 k-mesh) on 4 vCPUs (AMD EPYC).", "HSE06 single point with band energies (2 atoms, 6×6×6 k-mesh, bands at 1 k-point): 7 s on 16 vCPUs (Intel Xeon).", "HSE06 single point, 4 runs (cell with vacuum): from 38 s (10 atoms, 9 k-points) to 8.3 min (22 atoms, 4 k-points) on 16 vCPUs (AMD EPYC), summing to 15 min.", "HSE06 single point (44 atoms, 2 k-points, cell with vacuum): 11 min on 32 vCPUs (AMD EPYC).", "Together these used 22 vCPU-hours.", "These runs were for 5 cuts of its faces together."]}}